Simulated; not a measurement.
{"formula": "NiPdCu2", "space_group": "P4/mmm", "property": "plasma frequency and Fermi velocity", "method": {"name": "r²SCAN", "program": "The DFT code and BoltzTraP2 26.3.1", "known_error": "In our tests on 28 metals, its plasma frequencies missed the measured ones by 13% in the median and were mostly too high, most of all in the magnets Fe and FeSn, at 1.7 and 2.6 times the measured."}, "notes": ["BoltzTraP2 interpolated the bands from 1309 irreducible k-points. The sums over the Fermi surface are at 300 K, without spin–orbit coupling. The plasma frequency is Drude's, unscreened. All electrons are taken to have one mean free path λ, which isn't calculated. Correlations that make electrons heavier are left out.", "These are the figures of the magnetic order that is given, and can change much with that order.", "The remaining notes are on the crystal's structure and ground state.", "r²SCAN can give a metal moments that are too large, or that the real one lacks, and can choose the wrong order."], "values": {"plasma_frequency_eV": 4.46, "rms_fermi_velocity_1e5_m_per_s": 4.04, "resistivity_times_mean_free_path_1e-16_ohm_m2": 12.2, "lowest_plasma_frequency_eV": 4.44, "highest_plasma_frequency_eV": 4.47, "resistivity_times_mean_free_path_along_best_axis_1e-16_ohm_m2": 11.6, "resistivity_times_mean_free_path_along_worst_axis_1e-16_ohm_m2": 13.3}, "structure": {"cell": {"a": 2.893, "c": 5.785}, "sites": [["Ni", "1a", 0, 0, 0], ["Pd", "1b", 0, 0, 0.5], ["Cu", "2h", 0.5, 0.5, 0.227]], "relaxed_in": "r²SCAN", "starting_structure": "a calculated one from the Alexandria database"}, "ground_state": {"method": "r²SCAN", "program": "dft", "energy_above_hull_meV_per_atom": 86, "magnetic_order": "antiferromagnetic"}, "notes_on_the_results": {"notes": ["The plasma frequency is 4.47 eV in the ab plane and 4.44 along c, with a root mean square of 4.46. On their own k-mesh, these sums have 0.57 states per eV and atom at the Fermi level.", "The resistivity times λ is 11.6 × 10⁻¹⁶ Ω m² in the ab plane and 13.3 along c, with a harmonic mean of 12.2."]}, "run_times": {"this_property": ["r²SCAN single point with band energies, 10 runs (8 atoms, 2,048 k-points, spin-polarised): from 18 s (bands at 84 k-points) to 35 s (bands at 320 k-points) on 16 vCPUs (AMD EPYC), summing to 4.8 min.", "BoltzTraP2, band interpolation and Boltzmann transport, 4 runs (8 atoms): from 12 s (22 bands, 207 irreducible k-points) to 24 s (22 bands, 1,309 irreducible k-points) on 4 vCPUs (Intel Xeon), summing to 65 s.", "Together these used 81 vCPU-minutes."]}}